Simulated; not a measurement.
{"formula": "Tl3Bi3NpS8", "space_group": "R-3m", "property": "electric field gradients and quadrupole couplings", "method": {"name": "r²SCAN+rVV10", "program": "dft", "known_error": "In our tests on 74 crystals, none a known magnet or with a U, 83 quadrupole couplings lay typically 10% from the measured ones, but small ones can be far off, and in four salts with nearly degenerate d orbitals Fe's Mössbauer splittings were mostly 1.6 to 3 times too large."}, "notes": ["The gradients are for atoms at rest. Vzz is the tensor's principal value of largest size. A coupling is the size of eQVzz/h, for the isotope's tabulated quadrupole moment Q (Stone, IAEA, INDC(NDS)-0833, 2021, and for Bi arXiv:2503.19488). A site's number counts its element's sites in the structure's order. The gradients are calculated with harder PAW data than usual, which can change the gradients at elements other than Bi by about a tenth.", "Spin–orbit coupling is left out, which can move the gradients at and beside Tl, Bi and Np. In our tests it moved some heavy elements' by next to nothing, and Bi's in Bi₂Se₃ by over half.", "The gradients are those of the magnetic state, whose order, uneven filling of the orbitals or slight distortion can give a site a gradient or an asymmetry that the structure's symmetry forbids. Where it makes a site's atoms differ, the largest is given. An NQR line leaves out the hyperfine field of that order, which would split it.", "The remaining notes are on the crystal's structure and ground state.", "A partly filled 5f shell has several states in r²SCAN, and a calculation can end in one that is up to 0.1 eV per atom above the lowest, with another gap and another ranking of the magnetic orders.", "The ground state's moments on neptunium are the spins alone, without the orbital moments that spin–orbit coupling brings. The real moments on neptunium, and their order, may be quite different, or they may vanish.", "r²SCAN puts the filled 5f levels of neptunium too high and the empty ones too low, so the real gap may be much wider than r²SCAN's.", "The ground state's band edges weren't searched for again with spin–orbit coupling, so its gap with that may be too wide. The ground state's two gaps alone don't show whether spin–orbit coupling has inverted the bands.", "With spin–orbit coupling a gap in r²SCAN+rVV10 is usually too narrow, unless the bands are inverted, so it needn't be nearer the real one than the gap without.", "r²SCAN+rVV10 can choose the wrong magnetic order, or give one to a crystal that really has none."], "caution": "Some of these results are doubtful; see the notes after them.", "values": {"sites": {"Tl": {"Vzz_1e21_V_per_m2": -7.43, "asymmetry": 0.21}, "Bi": {"Vzz_1e21_V_per_m2": 6.06, "asymmetry": 0.82, "Vzz_axis": "at right angles to c", "isotope": "209Bi", "quadrupole_coupling_size_MHz": 61.9, "highest_NQR_line_MHz": 9.73}, "Np": {"Vzz_1e21_V_per_m2": null}, "S1": {"Vzz_1e21_V_per_m2": -0.161, "asymmetry": 0.0, "isotope": "33S", "quadrupole_coupling_size_MHz": 0.27, "highest_NQR_line_MHz": 0.135}, "S2": {"Vzz_1e21_V_per_m2": -7.16, "asymmetry": 0.1, "isotope": "33S", "quadrupole_coupling_size_MHz": 12.0, "highest_NQR_line_MHz": 6.02}}}, "structure": {"cell": {"a": 8.119, "c": 22.254}, "sites": [["Tl", "9d", 0.5, 0, 0.5], ["Bi", "9e", 0.5, 0, 0], ["Np", "3a", 0, 0, 0], ["S", "6c", 0, 0, 0.2625], ["S", "18h", 0.1601, 0.8399, 0.0679]], "relaxed_in": "r²SCAN+rVV10", "starting_structure": "a calculated one from the Alexandria database"}, "ground_state": {"method": "r²SCAN+rVV10", "program": "dft", "energy_above_hull_meV_per_atom": 10, "magnetic_order": "antiferromagnetic", "kind_of_order_is_decided_in_this_method": false}, "notes_on_the_results": {"notes": ["In 10²¹ V/m², Vzz comes out as −2.19 (asymmetry 0.00) at Np. That isn't given as a value, since the f shell may be partly filled, and this calculation can't be relied on for which of its orbitals are filled.", "By Löwdin's projections, Bi's p orbital along the axis of Vzz holds 0.70 electrons, and the two across it 0.72 each on average. These counts move charge from anions to cations, so they compare only between sites with like neighbours, and to about 0.03 electron. In our tests an imbalance of under 0.2 electron followed the gradient poorly.", "Where the asymmetry is near 1, Vzz's sign and axis say little.", "The remaining notes are on the crystal's structure and ground state.", "Its orders lie further apart than couplings of spins could put them, mostly by their fillings of the 5f orbitals, so the order is in doubt."]}, "run_times": {"this_property": ["r²SCAN+rVV10 single point with electric field gradients (30 atoms, 50 k-points, spin-polarised, 800 eV cutoff): 5.6 min on 16 vCPUs (Intel Xeon).", "r²SCAN+rVV10 single point (30 atoms, 50 k-points, spin-polarised): 64 s on 16 vCPUs (Intel Xeon).", "Together these used 1.8 vCPU-hours."]}}